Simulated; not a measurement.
{"formula": "KSrAs", "space_group": "Pnma", "property": "band gap under pressure", "method": {"name": "r²SCAN+rVV10, from cells of slightly less and more volume with the shape and atoms relaxed, at 0 K", "program": "dft", "known_error": "In our tests of r²SCAN on nine mostly stiff crystals without moments, the gap's dE/d ln V was on average 1.0 eV from the measured one and its dE/dP 7 meV per GPa, though a soft crystal's error per GPa can be many times that."}, "notes": ["The remaining notes are on the crystal's structure and ground state.", "The gap in r²SCAN+rVV10 is typically 20 to 30% too narrow, by our tests."], "values": {"gap_slope_with_pressure_meV_per_GPa": 156, "gap_slope_with_log_volume_eV": -3.9, "least_direct_gap_slope_with_log_volume_eV": -3.9, "hydrostatic_bulk_modulus_GPa": 24.9}, "structure": {"cell": {"a": 8.516, "b": 5.184, "c": 9.069}, "sites": [["K", "4c", 0.0139, 0.25, 0.1745], ["Sr", "4c", 0.1538, 0.25, 0.5854], ["As", "4c", 0.2866, 0.25, 0.9031]], "relaxed_in": "r²SCAN+rVV10", "starting_structure": "a calculated one from the Open Quantum Materials Database"}, "ground_state": {"method": "r²SCAN+rVV10", "program": "dft", "energy_above_hull_meV_per_atom": 0, "band_gap_eV": 1.74, "magnetic_order": "none"}, "notes_on_the_results": {"notes": ["With 2% less and more volume (steps of 0.02 in ln V), and the shape and atoms relaxed, the pressure changes by +0.51 and −0.49 GPa, which is a bulk modulus of 24.9 GPa. Each 1% of volume changes a by 0.62%, b by 0.24% and c by 0.13%.", "The r²SCAN+rVV10 gap changes by +79 meV when squeezed and by −77 meV when stretched, so dE/d ln V is −3.90 eV and dE/dP is 156.5 meV per GPa.", "The gap stays direct, so the least direct gap has nearly the same slope.", "The remaining notes are on the crystal's structure and ground state.", "Only estimates put some other structures of this formula higher, so one may still be lower. They rest partly on stored DFT results in the DFT code's r²SCAN and the DFT code's r²SCAN+rVV10, shifted by a fit to the scale of the DFT code's r²SCAN+rVV10, and partly on a structure that a learned potential relaxed, and DFT didn't."]}, "run_times": {"this_property": ["r²SCAN+rVV10 relaxation in a fixed cell, 8 runs (12 atoms, 90 k-points): from 9 s (4 steps) to 36 s (3 steps) on 16 vCPUs, summing to 2.7 min.", "r²SCAN+rVV10 single point with band energies, 3 runs (12 atoms, 24 k-points, bands at 46 k-points): 8 to 12 s each on 16 vCPUs (Intel Xeon), summing to 30 s.", "Together these used 51 vCPU-minutes."]}}